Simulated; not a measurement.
{"material": "amorphous SiO₂/largely crystalline HfO₂ with an oxide layer of 50% Nb and 50% P", "family": "dipole layers between amorphous silica and largely crystalline hafnia", "design": {"dopant": "P", "codopant": "Nb", "share": 50}, "added_cations_1e14_per_cm2": {"Nb": 3.63, "P": 3.63}, "method": "Learned potentials made this structure. NEP89 quenched the two films, and PET-MAD relaxed them, and then, with every mass set to 25 u, melted the middle of the stack at 5000 K, held it at 3200 K for 4.5 ps, cooled it to 1400 K in 9 ps and then to 100 K, and relaxed it. r²SCAN at 500 eV (PAW, Γ point, dipole correction) then relaxed it for up to 12 steps, towards 0.12 eV/Å. Atoms tagged 0 stayed where the potentials put them, and those tagged 2 moved as one body. The undoped stacks' and crystalline oxides' values were calculated beforehand in the DFT code, with the same PAW files. A threshold shift is the vacuum step of a blank, which is the same stack with a layer of HfO₂, less this stack's. In trials with P alone, no chain of bonds joined the silica to the hafnia in 3 of 16 cells. The shift of such a cell is that of two separate faces with the oxide between them, and not of a bonded gate stack.", "check_against_measurements": "This method missed its check: for six elements, differences between mean shifts were 0.32 V off, where 0.25 was allowed and predicting no change gives 0.44. That supports a large change's direction, and not its size. The other quantities are unchecked. No measured shift was compared for Nb. No measured shift was compared for P.", "limits": "There is no silicon channel, gate metal or fixed charge, and the layer was put at the interface by hand. The potentials have no explicit long-range electrostatics. PET-MAD's energies favour large dipoles more than r²SCAN's do, so it probably exaggerates differences between layers. The slab's free faces can set its gap. The melt's height is fixed by an assumed volume for each oxide, which the added thickness mostly repeats.", "note": "This is one small glass. Its step scatters from glass to glass by 0.6 to 1.2 V, depending on the layer, so only the mean of many is a prediction. A state's shares are as the DFT code divides it among the atoms, and another division would give other shares.", "zero_of_the_shifts": "The blank only adds HfO₂ to HfO₂, which should shift nothing, yet its vacuum step lies 0.26 ± 0.05 V from that of the stack with no layer, for an unknown cause. So the zero of these shifts is unsure by about that much, and those from the blank were mostly more negative than the measured ones.", "threshold_shift_of_all_cells_V": {"mean": -0.368, "standard_error": 0.099, "cells": 125, "mean_from_the_stack_with_no_layer": -0.098}, "r2SCAN": {"vacuum_step_hafnia_less_silica_eV": -2.604, "slab_gap_eV": 2.642, "highest_filled_state_shares": {"O": 0.95, "Si": 0.05, "Hf": 0.0, "P": 0.0, "Nb": 0.0}, "lowest_empty_state_shares": {"O": 0.34, "Si": 0.0, "Hf": 0.04, "P": 0.01, "Nb": 0.62}, "threshold_shift_V": 1.636, "largest_force_left_eV_per_angstrom": 0.282, "dopants": {"Nb": {"effective_coordination_number": 3.82, "oxygen_bond_angstrom": 1.87, "share_of_its_oxygens_on_Si": 0.12, "share_of_its_oxygens_on_Hf": 0.35}, "P": {"effective_coordination_number": 3.88, "oxygen_bond_angstrom": 1.543, "share_of_its_oxygens_on_Si": 0.2, "share_of_its_oxygens_on_Hf": 0.33}}, "Si_O_Si_bridges": 46, "oxygens_on_one_Si": 5, "O_O_bonds": 0}, "structure_from_the_learned_potentials": {"cell_angstrom": [10.5, 10.5, 30.0], "elements": "O O O Si O O Si O O Si Si Si O O Si Si O Si O Si O Si Si Si O O Si O Si O O O Si Si O O Si O O Si O O Si O O O O O O O O O O Si O Si Si O O Si O O O O O O O O Si O O O O Hf Hf O O O O O O O O Hf Hf O O Hf O O O Hf O O O O Hf Hf O O O O Hf O Hf O O O Hf O Hf Hf O O O O O Hf Hf Hf O O O Hf Hf O O Hf O Hf O O O Hf O Hf O O O O Hf O Hf O O O O O O O O O P O P Nb O P Nb O O O Nb P O O O O O Nb O O", "tags": "0110111100111100010000100000110111010111101111010000110011100111100010102121122122212112121111111122221112222122121112211221221112222211211222111111111111111111111111111111", "positions_angstrom": [[9.99, 1.163, 5.292], [6.365, 1.684, 10.35], [5.778, 7.248, 19.667], [6.334, 0.602, 7.082], [10.453, 8.411, 9.216], [7.948, 5.603, 12.26], [8.196, 4.079, 11.805], [0.735, 9.221, 11.521], [8.33, 4.993, 7.784], [7.31, 4.896, 9.048], [10.452, 1.55, 9.148], [4.233, 9.009, 9.602], [7.238, 9.792, 10.811], [0.569, 2.602, 10.182], [10.016, 8.405, 7.672], [2.273, 7.023, 6.902], [2.165, 5.665, 6.004], [7.667, 6.931, 11.379], [5.89, 4.426, 8.368], [10.462, 2.546, 6.081], [2.137, 4.033, 8.073], [7.879, 7.685, 5.858], [3.539, 3.794, 11.515], [8.198, 4.75, 6.167], [9.816, 9.944, 7.171], [5.176, 10.099, 6.53], [4.969, 8.501, 6.752], [7.59, 0.715, 6.063], [5.836, 3.739, 13.568], [7.249, 6.347, 9.88], [8.616, 7.689, 7.296], [3.883, 2.294, 11.036], [0.661, 3.858, 11.163], [9.751, 9.035, 12.122], [2.608, 6.528, 8.427], [7.887, 3.902, 10.207], [9.007, 10.452, 5.846], [2.002, 3.756, 12.095], [3.513, 4.805, 10.242], [7.461, 0.582, 9.871], [2.754, 10.174, 18.82], [3.49, 7.952, 6.307], [6.078, 9.304, 11.903], [9.063, 7.805, 11.357], [8.953, 1.158, 9.649], [5.0, 2.562, 14.407], [8.546, 9.016, 5.095], [9.793, 3.842, 12.04], [6.987, 0.029, 8.447], [0.841, 7.789, 6.951], [8.214, 6.169, 5.324], [1.482, 3.083, 5.72], [4.901, 8.506, 10.953], [4.896, 1.083, 10.775], [6.249, 7.796, 6.014], [5.566, 3.624, 6.969], [2.289, 5.164, 9.238], [6.681, 7.798, 12.313], [0.954, 0.291, 9.306], [2.477, 4.132, 6.488], [10.492, 2.224, 7.664], [4.683, 4.29, 12.552], [4.386, 0.147, 9.532], [2.607, 8.802, 9.64], [5.083, 0.164, 12.099], [5.664, 2.043, 7.282], [4.088, 3.887, 6.341], [4.992, 8.235, 8.34], [1.118, 9.31, 9.923], [6.736, 4.058, 5.921], [0.935, 5.154, 10.174], [9.41, 3.754, 5.737], [3.53, 0.333, 22.891], [9.01, 0.26, 20.805], [2.118, 5.59, 23.376], [10.187, 1.907, 20.83], [2.464, 5.531, 21.197], [8.738, 2.091, 24.856], [8.74, 9.087, 24.857], [2.802, 7.228, 19.316], [1.002, 0.34, 23.091], [6.254, 3.841, 23.092], [0.681, 9.091, 24.903], [9.01, 3.671, 20.834], [10.034, 0.339, 24.483], [2.569, 3.863, 19.195], [4.906, 9.148, 20.939], [2.119, 9.09, 23.377], [9.158, 0.139, 12.261], [8.739, 5.591, 24.858], [10.19, 9.133, 21.051], [3.825, 3.8, 20.788], [1.964, 6.977, 15.266], [0.129, 4.178, 19.753], [9.828, 1.683, 18.25], [4.83, 9.011, 17.822], [4.073, 7.194, 20.867], [6.269, 9.21, 19.399], [8.782, 7.334, 22.899], [3.488, 9.088, 24.849], [8.782, 0.335, 22.9], [0.68, 2.091, 24.904], [1.23, 8.638, 19.677], [2.37, 9.205, 21.245], [1.504, 5.6, 19.024], [6.254, 0.342, 23.091], [3.529, 3.837, 22.893], [1.001, 3.84, 23.088], [4.782, 7.34, 24.478], [5.062, 5.411, 21.084], [7.37, 9.091, 23.384], [2.117, 2.091, 23.376], [7.983, 5.633, 21.058], [5.928, 2.09, 24.905], [7.79, 3.74, 19.323], [1.015, 4.632, 17.153], [4.941, 2.061, 21.134], [4.781, 0.339, 24.477], [10.034, 3.839, 24.482], [1.071, 2.424, 19.351], [5.25, 3.721, 19.267], [1.004, 7.339, 23.09], [6.255, 7.341, 23.093], [6.427, 2.066, 19.545], [4.782, 3.84, 24.477], [5.929, 5.589, 24.905], [2.027, 3.24, 15.196], [6.438, 5.328, 19.439], [4.301, 3.55, 16.879], [7.369, 2.091, 23.383], [3.487, 2.088, 24.847], [3.489, 5.591, 24.848], [0.682, 5.589, 24.903], [10.034, 7.339, 24.482], [3.887, 0.588, 16.676], [8.906, 7.512, 20.772], [3.531, 7.336, 22.892], [7.661, 2.069, 21.262], [7.591, 9.072, 21.257], [8.779, 3.838, 22.9], [7.369, 5.591, 23.385], [5.928, 9.092, 24.904], [3.801, 0.356, 20.76], [0.172, 6.85, 20.017], [8.327, 10.045, 16.842], [8.735, 0.844, 14.71], [0.281, 8.844, 15.945], [10.401, 9.586, 18.563], [7.647, 0.302, 19.37], [5.167, 0.527, 19.219], [9.293, 8.936, 13.748], [5.776, 7.61, 15.479], [3.6, 9.829, 17.521], [6.361, 4.842, 14.617], [1.024, 3.307, 16.394], [8.793, 1.505, 16.743], [2.344, 1.942, 20.943], [8.44, 10.306, 13.644], [9.298, 8.583, 17.274], [0.964, 7.318, 17.65], [2.637, 8.987, 16.635], [6.421, 5.682, 17.509], [6.826, 6.311, 15.805], [1.479, 7.913, 16.262], [7.221, 2.105, 17.304], [7.156, 3.211, 12.732], [8.552, 7.135, 16.267], [8.191, 8.006, 18.906], [6.973, 10.008, 13.452], [3.736, 2.39, 15.814], [10.105, 2.907, 15.949], [1.67, 2.205, 17.318]]}, "structure_after_r2SCAN": {"cell_angstrom": [10.5, 10.5, 30.0], "elements": "O O O Si O O Si O O Si Si Si O O Si Si O Si O Si O Si Si Si O O Si O Si O O O Si Si O O Si O O Si O O Si O O O O O O O O O O Si O Si Si O O Si O O O O O O O O Si O O O O Hf Hf O O O O O O O O Hf Hf O O Hf O O O Hf O O O O Hf Hf O O O O Hf O Hf O O O Hf O Hf Hf O O O O O Hf Hf Hf O O O Hf Hf O O Hf O Hf O O O Hf O Hf O O O O Hf O Hf O O O O O O O O O P O P Nb O P Nb O O O Nb P O O O O O Nb O O", "tags": "0110111100111100010000100000110111010111101111010000110011100111100010102121122122212112121111111122221112222122121112211221221112222211211222111111111111111111111111111111", "positions_angstrom": [[9.99, 1.163, 5.292], [6.381, 1.644, 10.359], [6.328, 6.545, 19.452], [6.334, 0.602, 7.082], [10.438, 8.411, 9.22], [7.905, 5.513, 12.283], [8.254, 4.019, 11.755], [0.804, 9.095, 11.514], [8.33, 4.993, 7.784], [7.31, 4.896, 9.048], [10.47, 1.547, 9.146], [4.233, 8.981, 9.591], [7.273, 9.739, 10.777], [0.602, 2.59, 10.182], [10.016, 8.405, 7.672], [2.273, 7.023, 6.902], [2.165, 5.665, 6.004], [7.668, 6.851, 11.391], [5.89, 4.426, 8.368], [10.462, 2.546, 6.081], [2.137, 4.033, 8.073], [7.879, 7.685, 5.858], [3.577, 3.736, 11.503], [8.198, 4.75, 6.167], [9.816, 9.944, 7.171], [5.176, 10.099, 6.53], [4.969, 8.501, 6.752], [7.59, 0.715, 6.063], [5.941, 3.475, 13.461], [7.226, 6.317, 9.898], [8.616, 7.689, 7.296], [3.879, 2.225, 11.027], [0.716, 3.85, 11.155], [9.818, 8.888, 12.086], [2.608, 6.528, 8.427], [7.939, 3.886, 10.164], [9.007, 10.452, 5.846], [2.049, 3.732, 12.096], [3.555, 4.761, 10.236], [7.487, 0.557, 9.862], [3.248, 9.554, 18.663], [3.49, 7.952, 6.307], [6.103, 9.238, 11.842], [9.101, 7.658, 11.357], [8.974, 1.148, 9.661], [5.216, 2.195, 14.217], [8.546, 9.016, 5.095], [9.848, 3.86, 12.027], [6.987, 0.029, 8.447], [0.841, 7.789, 6.951], [8.214, 6.169, 5.324], [1.482, 3.083, 5.72], [4.908, 8.452, 10.932], [4.916, 1.036, 10.767], [6.249, 7.796, 6.014], [5.566, 3.624, 6.969], [2.325, 5.154, 9.236], [6.699, 7.75, 12.302], [0.958, 0.274, 9.33], [2.477, 4.132, 6.488], [10.492, 2.224, 7.664], [4.771, 4.138, 12.54], [4.394, 0.112, 9.533], [2.615, 8.776, 9.613], [5.131, 0.097, 12.079], [5.664, 2.043, 7.282], [4.088, 3.887, 6.341], [4.992, 8.235, 8.34], [1.133, 9.282, 9.909], [6.736, 4.058, 5.921], [0.981, 5.151, 10.182], [9.41, 3.754, 5.737], [4.125, -0.427, 22.709], [9.668, -0.553, 20.49], [2.712, 4.83, 23.194], [10.777, 1.127, 20.655], [3.014, 4.806, 21.011], [9.333, 1.332, 24.674], [9.335, 8.327, 24.675], [3.316, 6.528, 19.12], [1.597, -0.419, 22.909], [6.848, 3.082, 22.909], [1.276, 8.331, 24.721], [9.584, 2.884, 20.667], [10.629, -0.42, 24.301], [3.127, 3.113, 19.038], [5.489, 8.439, 20.779], [2.714, 8.33, 23.195], [9.217, -0.015, 12.193], [9.334, 4.832, 24.676], [10.77, 8.286, 21.049], [4.41, 3.067, 20.611], [2.293, 6.406, 15.202], [0.736, 3.435, 19.694], [10.309, 1.258, 18.102], [5.327, 8.394, 17.708], [4.618, 6.511, 20.659], [6.812, 8.515, 19.232], [9.377, 6.575, 22.717], [4.083, 8.328, 24.667], [9.377, -0.424, 22.718], [1.275, 1.331, 24.722], [1.714, 7.982, 19.572], [2.982, 8.42, 21.067], [2.078, 4.878, 18.97], [6.849, -0.417, 22.909], [4.124, 3.077, 22.711], [1.596, 3.08, 22.906], [5.377, 6.58, 24.296], [5.596, 4.722, 20.9], [7.965, 8.331, 23.202], [2.712, 1.331, 23.194], [8.521, 4.895, 20.904], [6.523, 1.33, 24.722], [8.356, 3.046, 19.181], [1.508, 4.095, 17.099], [5.518, 1.352, 20.995], [5.376, -0.421, 24.295], [10.629, 3.08, 24.3], [1.631, 1.681, 19.174], [5.814, 3.016, 19.095], [1.598, 6.58, 22.908], [6.85, 6.582, 22.911], [7.003, 1.352, 19.386], [5.377, 3.08, 24.295], [6.524, 4.83, 24.723], [2.474, 2.853, 15.056], [7.002, 4.61, 19.268], [4.75, 2.987, 16.771], [7.964, 1.331, 23.201], [4.082, 1.328, 24.665], [4.084, 4.832, 24.666], [1.277, 4.829, 24.721], [10.629, 6.579, 24.3], [4.417, 0.032, 16.581], [9.447, 6.752, 20.608], [4.126, 6.576, 22.71], [8.256, 1.308, 21.076], [8.171, 8.33, 21.056], [9.374, 3.079, 22.718], [7.964, 4.831, 23.203], [6.523, 8.332, 24.722], [4.37, -0.346, 20.599], [0.703, 6.137, 19.824], [9.037, 9.598, 16.686], [8.874, 0.696, 14.625], [0.853, 8.513, 15.789], [10.854, 9.257, 18.773], [8.176, -0.413, 19.174], [5.71, -0.159, 19.081], [9.372, 8.806, 13.721], [6.255, 7.148, 15.629], [4.135, 9.254, 17.374], [6.495, 4.495, 14.582], [1.478, 2.823, 16.24], [9.232, 1.06, 16.62], [2.922, 1.211, 20.802], [8.516, 10.165, 13.573], [9.886, 8.055, 17.128], [1.347, 7.02, 17.54], [3.237, 8.388, 16.435], [7.207, 5.051, 17.35], [7.324, 5.837, 15.666], [1.961, 7.478, 16.116], [7.621, 1.498, 17.241], [7.276, 3.038, 12.621], [9.084, 6.788, 16.061], [8.831, 7.389, 18.722], [7.042, 9.93, 13.441], [4.111, 1.858, 15.712], [10.554, 2.482, 15.805], [2.147, 1.642, 17.065]]}, "run_times": ["melt and quench of 2 cells with the learned potential PET-MAD, 64 runs (172 atoms): 2,159 to 6,848 s each on 4 vCPUs (AMD EPYC, Intel Xeon).", "r²SCAN relaxation, 127 runs (172 atoms): 137 to 785 s each on 16 vCPUs (AMD EPYC, Intel Xeon).", "HSE06 single point, 4 runs (172 atoms): 536 to 922 s each on 16 vCPUs (AMD EPYC, Intel Xeon)."]}